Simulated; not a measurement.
{"formula": "CsNbN2", "space_group": "Fd-3m", "property": "orbital make-up of the electronic states", "method": {"name": "r²SCAN, with Löwdin's projections of the states", "program": "our DFT code", "known_error": "In our tests on 61 crystals, our DFT code and VASP agreed within 0.05 eV on a centre and 1 point on a share nine times in ten, but another choice of orbitals often changes a share by 10 to 60% of itself, and typically moves a centre by 0.1 eV, or by 0.3 for an early metal's d and 0.7 for a metal's p."}, "notes": ["Our DFT code projects the states on free atoms' orbitals, made orthogonal by Löwdin's method, and our own script averages over energy, so counts and shares are approximate.", "A shell's centre is the mean energy of the middle 80% of its filled states, over all its element's atoms, and its marks are the means around their 10% and 90% points. Its count includes its share of the bonds, so a formally empty shell has one too.", "What a shell has below the lowest energy that is counted, as in the 2s bands of N, O and F, is left out, so its count can be short.", "Energies are from the valence-band top, and states are counted down to −12 eV, or −17 for Cs 5p. A shell may have gaps between its marks, so its centre is a mean and needn't be a level. Weight in a distant band can pull a mark far out, and the centre too.", "The shares of the highest filled and the lowest empty state are means over any states that are degenerate with them. Those within 0.3 eV can differ, since a flatter band nearby can outweigh that state.", "The rest of the states lies in shells that aren't named, such as most elements' outer s, or in no orbital, as between the atoms. Most metals' empty p shells aren't projected on, so their neighbours' counts and shares take in part of that weight.", "The empty d shell of Cs isn't projected on, so the other atoms' shares take in part of that weight.", "These states are calculated without spin–orbit coupling, which would split Cs 5p.", "The remaining notes are on the crystal's structure and ground state.", "A real form can lie above another if it is made at high pressure or temperature. DFT can also misrank two forms, as r²SCAN puts rutile above anatase, and hcp Co above bcc.", "The gap in r²SCAN is typically 20 to 30% too narrow, by our tests."], "structure": {"origin_choice": 2, "cell": {"a": 8.894}, "sites": [["Cs", "8a", 0.125, 0.125, 0.125], ["Nb", "8b", 0.375, 0.375, 0.375], ["N", "16d", 0.5, 0.5, 0.5]], "relaxed_in": "r²SCAN", "starting_structure": "a calculated one from the Materials Project"}, "values": {"filled_shells": {"Cs 5p": {"electrons_per_atom": 5.9, "centre_eV": -8.92, "lower_mark_eV": -9.4, "upper_mark_eV": -8.4}, "Nb 4d": {"electrons_per_atom": 3.0, "centre_eV": -3.08, "lower_mark_eV": -3.7, "upper_mark_eV": -1.7}, "N 2p": {"electrons_per_atom": 4.2, "centre_eV": -2.12, "lower_mark_eV": -3.6, "upper_mark_eV": -0.5}}, "shares_within_0.3_eV_of_the_valence_band_top_percent": {"N 2p": 94, "Nb 4d": 3, "the rest": 3}, "shares_within_0.3_eV_of_the_conduction_band_bottom_percent": {"Nb 4d": 91, "N 2p": 5, "the rest": 3}, "shares_of_the_highest_filled_state_percent": {"N 2p": 98, "the rest": 2}, "shares_of_the_lowest_empty_state_percent": {"Nb 4d": 100}}, "ground_state": {"method": "r²SCAN", "program": "our DFT code", "energy_above_hull_meV_per_atom": 9, "magnetic_order": "none"}, "notes_on_the_results": {"notes": ["The highest energy at which Cs 5p holds most of the states is −8.37 eV, and the next band begins 4.55 eV above that.", "The remaining notes are on the crystal's structure and ground state.", "The crystal lies 9 meV per atom above another structure of this formula, one from the Materials Project in space group Pbca."]}, "run_times": {"this_property": ["Our DFT code, r²SCAN single point with density of states (8 atoms, 5×5×5 k-mesh, 11×11×11 k-mesh for the density of states): 12 s on 4 vCPUs (AMD EPYC)."]}}